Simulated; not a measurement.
{"formula": "Pb6SeS5", "space_group": "C2/m", "property": "effective masses", "method": {"name": "r²SCAN+rVV10 without spin–orbit coupling or phonons, as the bare bands' conductivity masses, averaged over each edge's carriers at 300 K", "program": "The DFT code and BoltzTraP2 26.3.1", "known_error": "In our tests on two lead chalcogenides, of whose gaps spin–orbit coupling takes much, masses without it were about four times the measured ones or more."}, "notes": ["The distance to the next band is the least at one k-point, among the states within 0.1 eV of the edge.", "The remaining notes are on the crystal's structure and ground state.", "The ground state's two gaps alone don't show whether spin–orbit coupling has inverted the bands.", "Without spin–orbit coupling, the gap in r²SCAN+rVV10 of a compound of Pb, Bi or Po can be far wider than the real one, as it is in PbTe and Bi₂Te₃.", "With spin–orbit coupling a gap in r²SCAN+rVV10 is usually too narrow, unless the bands are inverted, so it needn't be nearer the real one than the gap without."], "caution": "Some of these results are doubtful; see the notes after them.", "structure": {"cell": {"a": 7.317, "b": 12.682, "c": 7.319, "beta": 109.51}, "sites": [["Pb", "4i", 0.2546, 0, 0.7455], ["Pb", "8j", 0.2459, 0.3303, 0.7476], ["Se", "2a", 0, 0, 0], ["S", "2d", 0, 0.5, 0.5], ["S", "4g", 0, 0.3321, 0], ["S", "4h", 0, 0.1639, 0.5]], "relaxed_in": "r²SCAN+rVV10", "starting_structure": "a calculated one from the Alexandria database"}, "values": {"electron_mass_mₑ": 0.19, "electron_density_of_states_mass_mₑ": 0.42, "effective_density_of_conduction_states_at_300_K_per_cm3": 6.9e+18, "conduction_bottom_at": "Γ", "distance_to_the_next_conduction_band_eV": 1.01, "hole_mass_mₑ": 0.16, "hole_density_of_states_mass_mₑ": 0.36, "effective_density_of_valence_states_at_300_K_per_cm3": 5.5e+18, "valence_top_at": "Γ", "distance_to_the_next_valence_band_eV": 0.5}, "ground_state": {"method": "r²SCAN+rVV10", "program": "dft", "energy_above_hull_meV_per_atom": 3, "magnetic_order": "none"}, "notes_on_the_results": {"notes": ["Spin–orbit coupling, which is left out, takes much of HSE06's gap, so the real masses may be far from these, and even several times lighter.", "Spin–orbit coupling may invert these bands, which would make these masses false."]}, "run_times": {"this_property": ["r²SCAN+rVV10 single point with band energies, 6 runs (12 atoms, 80 k-points): from 10 s (bands at 63 k-points) to 50 s (bands at 320 k-points) on 16 vCPUs, summing to 2.4 min.", "BoltzTraP2, band interpolation and Boltzmann transport (12 atoms, 2 bands, 704 irreducible k-points): 45 s on 4 vCPUs (AMD EPYC).", "Together these used 41 vCPU-minutes."]}}